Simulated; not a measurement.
{"formula": "BaAuAl2", "space_group": "R3m", "property": "relaxed structure and formation energy", "method": {"name": "r²SCAN", "program": "our DFT code", "known_error": "On alloys and other crystals with few anions or none in our tests, it missed measured formation enthalpies by 0.05 eV per atom and volumes by 1.5% on average. Its competing phases and elements may have used any of our builds. Put on one zero, their energies agreed within 0.13 meV per atom in nine of ten, but about one magnetic run in fifty ended in another state."}, "notes": ["The values with spin–orbit coupling rest on a further run, with no atom moved. All the others leave it out. In our tests on six compounds, our DFT code and VASP differed by 0.01 eV per atom on average in the coupling's effect on the formation energy.", "The hull is built from a list of measured and predicted phases of these elements, in the same method. Most of those were relaxed by a learned potential and then loosely by DFT, which in a few left the potential's cell as it was.", "In our tests the cohesive energies of 22 transition metals missed by 0.4 eV per atom on average, and a compound carries its elements' errors in proportion.", "The states at the Fermi level are averaged over about 0.1 eV.", "A label such as Al1 counts that element's sites, in the structure's order.", "The formation energy is relative to bcc Ba, fcc Au and fcc Al."], "values": {"formation_energy_eV_per_atom": -0.506, "energy_above_hull_meV_per_atom": 67, "cohesive_energy_eV_per_atom": 3.67, "band_gap_eV": 0.0, "states_at_fermi_level_per_eV_per_atom": 0.59, "unenhanced_sommerfeld_coefficient_mJ_per_K2_per_mol_of_atoms": 1.39, "density_g_per_cm3": 6.06, "volume_Å3_per_atom": 26.62, "magnetic_order": "none", "formation_energy_with_spin_orbit_eV_per_atom": -0.528, "band_gap_with_spin_orbit_eV": 0.0, "states_at_fermi_level_with_spin_orbit_per_eV_per_atom": 0.61, "dimensions_of_bonding": 3, "is_polar": true, "nearest_neighbours_Å": {"Au–Al": 2.58, "Ba–Au": 3.42}, "neighbours": {"Ba": "4 Au (1 at 3.42 and 3 at 3.80 Å), 7 Al (3 at 3.59, 3 at 3.62 and 1 at 3.71 Å) and 6 Ba at 4.44 Å", "Au": "6 Al (3 at 2.58 and 3 at 2.72 Å) and 4 Ba (1 at 3.42 and 3 at 3.80 Å)", "Al1": "3 Au at 2.58 Å, 3 Al at 2.81 Å and 3 Ba at 3.62 Å", "Al2": "3 Au at 2.72 Å, 3 Al at 2.81 Å and 4 Ba (3 at 3.59 and 1 at 3.71 Å)"}, "lowest_mixture_of_other_formulas": [{"formula": "BaAuAl3", "space_group": "I4mm", "share_of_atoms": 0.625, "formation_energy_eV_per_atom": -0.497, "structure_is_by_analogy": true}, {"formula": "BaAuAl", "space_group": "P2_13", "share_of_atoms": 0.375, "formation_energy_eV_per_atom": -0.702, "structure_is_from": "OQMD"}], "energy_above_that_mixture_meV_per_atom": 67}, "structure": {"cell": {"a": 4.443, "c": 18.683}, "sites": [["Ba", "3a", 0, 0, 0], ["Au", "3a", 0, 0, 0.183], ["Al", "3a", 0, 0, 0.5296], ["Al", "3a", 0, 0, 0.8013]], "relaxed_in": "r²SCAN", "before_relaxation": {"source": "a calculated one from the Alexandria database", "space_group": "R3m", "cell": {"a": 4.464, "c": 18.792}, "sites": [["Ba", "3a", 0, 0, 0], ["Au", "3a", 0, 0, 0.1823], ["Al", "3a", 0, 0, 0.5331], ["Al", "3a", 0, 0, 0.8002]]}}, "notes_on_the_results": {"notes": ["DFT reaches this structure both by itself and after a learned potential has taken the relaxation's first steps. No distortion of lower symmetry was looked for, except any that an order of spins or orbitals brings, so the crystal may be unstable against one.", "Another structure of this formula, one from Alexandria in space group Cmcm, lies 67 meV per atom below the crystal. That structure has a formation energy of −0.573 eV per atom and 25.4 Å³ per atom, and is listed with 8 atoms in its primitive cell. On its own mesh of k-points, that structure's gap is zero in r²SCAN.", "No moments survive from a start with parallel spins."]}, "run_times": {"relaxation_and_ground_state": ["The learned potential PET-MAD, first guess at the structure, which DFT may not use (4 atoms): 15 s on 4 vCPUs (AMD EPYC).", "Our DFT code, r²SCAN single point, 4 runs (4 atoms): from 6 s (320 k-points, light settings) to 13 s (108 k-points, spin-polarised) on 4 vCPUs (Intel Xeon), summing to 42 s.", "Our DFT code, r²SCAN relaxation, 2 runs (4 atoms): 7 s (196 k-points, 3 steps) and 13 s (392 k-points, 6 steps) on 4 vCPUs (Intel Xeon).", "Our DFT code, r²SCAN relaxation (4 atoms, 2,646 k-points, 5 steps): 24 s on 16 vCPUs (Intel Xeon).", "Our DFT code, r²SCAN single point with band energies (4 atoms, 500 k-points, bands at 213 k-points): 14 s on 4 vCPUs (Intel Xeon).", "Our DFT code, r²SCAN single point with density of states (4 atoms, 1,323 k-points): 22 s on 4 vCPUs (Intel Xeon).", "Our DFT code, r²SCAN+SOC single point with density of states (4 atoms, 1,323 k-points): 24 s on 16 vCPUs (Intel Xeon).", "Together these used 20 vCPU-minutes."]}}